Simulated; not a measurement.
{"property": "binding energies and charge levels of a defect pair", "host": "germanium", "formula": "Ge", "space_group": "Fd-3m", "defect": "an interstitial F next to an interstitial O", "symbol": "F_i–O_i", "method": "The defects' values and the gaps are calculated by DFT, and not measured. The main ones are the hybrid HSE06's, with r²SCAN's beside them where those were obtained. The program is the DFT code, a plane-wave PAW code, at 420 eV, with one mean-value k-point in each supercell. In every functional the cell is held at r²SCAN's lattice, and the host's sites and the distances between them are r²SCAN's. At each charge r²SCAN relaxed many starts in the small cell (sites, bonds made or broken, spins and random moves), and the best of those in the main cell. HSE06 then relaxed the best few at the charges that might be stable, with further starts where a carrier might settle on one atom. In the main cell the lowest states' energies add r²SCAN's change from that k-point to a 2×2×2 mesh. Charged cells have Kumagai and Oba's correction (Phys. Rev. B 89, 195205), by our own code, with the static permittivity. Band edges are the perfect crystal's in the same functional, a hybrid's from a coarse mesh plus r²SCAN's change to a fine one, and they aren't shifted to the measured gap. As a check of the size, r²SCAN's lowest structures were relaxed again in the large cell. There is no spin–orbit coupling, dispersion term or vibrational energy. Each run's spin is collinear and fixed. Open shells with no net spin were tried only on dangling bonds in a covalent crystal, or where some moments had turned over by themselves. Holes on separate anions were mostly tried only with parallel spins, so their net spin is undecided.", "known_error": "Against 60 measured levels of pairs, most of them in Si and none a deep one in an oxide, this method's HSE06 missed by 0.09 eV on average and by at most 0.42, so close levels or spins may be in the wrong order, and 14 of the 60 came out metastable or at or beyond a band's edge. Against 18 measured binding energies HSE06 missed by 0.21 eV on average and by at most 0.74, nearly always binding too strongly. Other functionals' values weren't checked against measurements. Levels in wide-gap oxides and nitrides are probably less sure, since they move with the share of exact exchange. The large cell moved about 95% of r²SCAN's levels and bindings by 0.09 eV or less, though it tends to move a layered host's further. Searching 61 defects again, with three times the random moves, found a lower state in HSE06 for 5 of them, by 0.2 to 0.5 eV, and at 7 of 183 stable charges.", "definitions": "The two parts are nearest neighbours of their kinds of site, and an interstitial lies beside its partner or on an atom beside it. A binding energy is the separate parts' energy less the pair's, so it's positive where they attract. At a fixed charge the parts share it in the cheapest way that their counted states allow, which may leave a hole (h⁺) or an electron (e⁻) to the crystal. At a given Fermi level each has its own stable charge, and electrons come and go at that level. A neutral defect is the lowest of its neutral state and its charged ones with their carriers given to the crystal, at the band's edge or self-trapped. Each charge has the lowest sites, shape and spin that were found for it, so a level may join states on unlike sites. Levels are thermodynamic. Stable charges, structures and unlabelled values are HSE06's. A level at or just beyond an edge is of a localised state, and may lie inside the real gap, above all where HSE06's is too narrow. Another functional's values are for the same charges, from its own valence band, and may lie outside its own gap. They're left out where no such state was obtained in it, or its lowest isn't counted. A state isn't counted if a carrier has over 30% of its weight spread on the far half of the atoms, so shallow, hydrogen-like levels are missing, and such a donor or acceptor shows as charged across the gap. Nor is one in which the host breaks down at an extreme charge, by joining its anions with more holes than the parts bring or by further atoms leaving their sites, though most that have a milder charge's shape do count, as do most pairs with v_O at +2. Such states weren't searched in full. A state's energy is its cell's less the perfect cell's, with its electrons exchanged at the valence band's top and no reservoir for its atoms. Its nearest atoms are in Å from its middle. An atom's moment is the spin in its share of the cell, which can be a neighbour's dangling bond's. A small v is a vacancy.", "notes_with_values_in_HSE06_unless_they_name_another_method": [], "band_gap_eV": {"HSE06": 0.75, "r2SCAN": 0.35}, "binding_energies": {"at_fixed_charge": [{"reaction": "F_i(+1) + O_i(0) → F_i–O_i(+1)", "binding_eV": {"HSE06": 0.56, "r2SCAN": 0.58, "r2SCAN_in_the_large_cell": 0.55}}, {"reaction": "F_i(-1) + O_i(0) → F_i–O_i(-1)", "binding_eV": {"HSE06": 0.43, "r2SCAN": 0.44, "r2SCAN_in_the_large_cell": 0.44}}], "by_fermi_level_in_HSE06": [{"fermi_level": "the valence band's top", "reaction": "F_i(+1) + O_i(0) → F_i–O_i(+1)", "binding_eV": {"HSE06": 0.56}}, {"fermi_level": "mid-gap", "reaction": "F_i(-1) + O_i(0) → F_i–O_i(-1)", "binding_eV": {"HSE06": 0.43}}, {"fermi_level": "the conduction band's bottom", "reaction": "F_i(-1) + O_i(0) → F_i–O_i(-1)", "binding_eV": {"HSE06": 0.43}}], "between_neutral_defects_in_HSE06": {"binding_eV": {"HSE06": 0.43}, "with_their_carriers_in_the_crystal": ["F_i–O_i(-1)", "F_i(-1)"]}}, "stable_charges_in_HSE06": [1, -1], "charge_transition_levels": [{"transition": "(+1/-1)", "above_valence_band_eV": {"HSE06": 0.18, "r2SCAN": -0.02, "r2SCAN_in_the_large_cell": -0.02}, "below_conduction_band_in_HSE06_eV": 0.56}], "parts_alone": {"F_i": {"stable_charges_in_HSE06": [1, -1], "charge_transition_levels": [{"transition": "(+1/-1)", "above_valence_band_eV": {"HSE06": 0.12, "r2SCAN": -0.09, "r2SCAN_in_the_large_cell": -0.08}, "below_conduction_band_in_HSE06_eV": 0.63}]}, "O_i": {"stable_charges_in_HSE06": [0], "charge_transition_levels": []}}, "states": [{"method": "HSE06, with r²SCAN's change to the finer mesh in its energy", "charge": 1, "stable_for_fermi_levels_eV": [0.0, 0.18], "net_spin_μB": 0, "structure": "One F lies between the sites, with 2 Ge at 1.87 to 1.99 Å. One O lies between the sites, with 2 Ge at 1.75 to 1.81 Å. Those two atoms are 2.51 Å apart. Of the host's other atoms, these have drawn apart: Ge–Ge from 2.46 to 3.48 Å.", "energy_eV": {"HSE06": -1373.228}, "of_which_Kumagai_Oba_correction_eV": 0.102, "nearest_atoms": ["F 0.77 0.63 0.76", "O -0.77 -0.63 -0.76", "Ge -0.52 1.08 -0.52", "Ge -1.97 -1.23 -1.97", "Ge 1.37 -1.16 1.37", "Ge 2.65 0.47 2.66", "Ge 1.08 2.10 -2.01", "Ge -2.01 2.10 1.09", "Ge -3.36 -2.46 -0.41", "Ge -0.41 -2.46 -3.36", "Ge 3.87 1.89 1.04", "Ge 1.04 1.89 3.87", "Ge 2.46 3.35 -0.39", "Ge -0.38 3.35 2.46"], "next_state_found": {"method": "HSE06, with r²SCAN's change to the finer mesh in its energy", "higher_by_eV": {"HSE06": 0.26}, "net_spin_μB": 0, "structure": "One F lies between the sites, with 2 Ge at 1.90 to 1.94 Å. One O lies between the sites, with 2 Ge at 1.74 to 1.80 Å. Those two atoms are 2.58 Å apart. Of the host's other atoms, these have drawn apart: Ge–Ge from 2.46 to 3.27 Å and Ge–Ge from 2.46 to 3.47 Å."}}, {"method": "HSE06, with r²SCAN's change to the finer mesh in its energy", "charge": -1, "stable_for_fermi_levels_eV": [0.18, 0.75], "net_spin_μB": 0, "structure": "One O lies between the sites, with 2 Ge at 1.77 to 1.78 Å. One F lies between the sites, with 4 Ge at 2.12 to 2.72 Å and 1 O at 2.62 Å. Those two atoms are 2.62 Å apart. Of the host's other atoms, these have drawn apart: Ge–Ge from 2.46 to 3.22 Å.", "energy_eV": {"HSE06": -1372.861}, "of_which_Kumagai_Oba_correction_eV": 0.041, "nearest_atoms": ["O -0.43 1.16 -0.42", "F 0.43 -1.16 0.42", "Ge -0.98 -0.43 -0.99", "Ge 0.80 1.59 0.79", "Ge 2.00 -0.16 1.99", "Ge -0.86 -2.98 1.97", "Ge -2.35 1.14 -2.35", "Ge 1.98 -2.98 -0.88", "Ge -2.38 -1.66 0.56", "Ge 0.58 -1.65 -2.39", "Ge 0.56 -1.57 3.40", "Ge 3.41 -1.57 0.55", "Ge -0.81 2.82 2.11", "Ge 2.13 2.82 -0.83", "Ge 0.56 -4.40 0.55"]}], "search": {"charges_tried": [-3, -2, -1, 0, 1, 2, 3], "r2SCAN_relaxations_in_the_small_cell": 449, "r2SCAN_relaxations_in_the_main_cell": 27, "HSE06_relaxations": 5}, "host_crystal": {"lattice": "relaxed in r²SCAN", "primitive_cell_Å": ["0.0000 2.8377 -2.8377", "-2.8373 -2.8377 0.0000", "0.0000 2.8377 2.8377"], "atoms_Å": ["Ge -2.1280 0.7094 -2.1283", "Ge -0.7093 2.1283 2.1283"], "static_permittivity_in_r2SCAN_xx_yy_zz": [17.6, 17.6, 17.6], "supercells": {"small": {"atoms": 64, "nearest_image_Å": 11.3}, "main": {"atoms": 216, "nearest_image_Å": 17.0, "matrix": [[3, 6, 3], [3, 0, 3], [3, 0, -3]], "k_point": [0.23, -0.23, -0.25]}, "large": {"atoms": 440, "nearest_image_Å": 23.7}}}, "run_times": ["search of many r²SCAN relaxations, four at a time, in the small cell, 12 runs (65 to 66 atoms): 1,373 to 2,933 s each on 16 vCPUs (AMD EPYC).", "r²SCAN relaxation, in the main cell: 79 s on 32 vCPUs (AMD EPYC).", "r²SCAN relaxation, in the main cell, 27 runs: 7 to 17 s each on one H100.", "HSE06 band edges, in the primitive cell (2 atoms): 10 s on 32 vCPUs (AMD EPYC).", "r²SCAN band edges, in the primitive cell, 2 runs (2 atoms): 6 to 20 s each on 32 vCPUs (AMD EPYC).", "HSE06 relaxation, in the main cell, 6 runs: 16 to 21 s each on one H100.", "r²SCAN single point, in the main cell on 2×2×2 k-points: 239 s on 32 vCPUs (AMD EPYC).", "r²SCAN single point, in the main cell on 2×2×2 k-points, 12 runs: 10 to 21 s each on one H100.", "r²SCAN single point, in the main cell, 4 runs: 5 s each on one H100.", "r²SCAN relaxation, in the large cell, 3 runs: 14 to 21 s each on one H100."]}